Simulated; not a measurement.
{"formula": "LaCuSn", "space_group": "P6_3/mmc", "property": "surface energy and work function", "of": {"face": "(0 0 0 1)", "terminations": ["CuSn, with La at 2.10 Å beneath it as cut", "La, with CuSn at 2.10 Å beneath it as cut"]}, "method": {"name": "r²SCAN on a slab", "program": "dft", "known_error": "In our r²SCAN tests, work functions were 0.2 eV too low on average and up to 0.7 (37 faces of 16 crystals), and five elements' mean surface energies within 21% of measurement; compounds' are untested."}, "notes": ["The surface stress is rough: in our test on one face of a metal, it went from 0.8 to 1.9 N/m with the mesh and the thickness.", "The cut breaks 16.7 La–Cu (3.37 Å) and 16.7 La–Sn (3.37 Å) bonds per nm², for the two new faces together.", "The slab's two sides differ, so its energy and stress are their means, and any pair of numbers is in the order of the terminations.", "The slab is bare and stoichiometric. A learned potential (PET-OMat) chose its cut and starting positions, from which r²SCAN relaxed it, with its middle held. A reconstruction may have been missed, and no other thickness was tried.", "The values leave out spin–orbit coupling."], "caution": "The crystal's structure or ground state is in some doubt; see the notes after the results.", "values": {"mean_surface_energy_J_per_m2": 1.39, "work_function_eV": [4.77, 2.57], "mean_tensile_surface_stress_averaged_over_directions_N_per_m": 1.3, "outer_atoms_move_out_from_slab_middle_A": [{"Cu": -0.16, "Sn": -0.06}, {"La": -0.07}]}, "structure": {"cell": {"a": 4.559, "c": 8.394}, "sites": [["La", "2a", 0, 0, 0], ["Cu", "2c", "1/3", "2/3", 0.25], ["Sn", "2d", "1/3", "2/3", 0.75]], "relaxed_in": "r²SCAN", "starting_structure": "a calculated one from the Materials Project", "slab": {"atoms": 12, "thickness_A": 16.8, "surface_cell": {"a": 4.56, "b": 4.56, "gamma": 120.0}}}, "ground_state": {"method": "r²SCAN", "program": "dft", "energy_above_hull_meV_per_atom": 0, "magnetic_order": "none"}, "notes_on_the_results": {"notes": ["Another cut of this face gives 1.2 J/m².", "The remaining notes are on the crystal's structure and ground state.", "Learned potentials relaxed some other structures of this formula and put them higher, and DFT didn't calculate them, so one may still be lower."]}, "run_times": {"this_property": ["The learned potential PET-OMat, first guess at the structure, which DFT may not use (6 atoms): 9 s on 4 vCPUs (Intel Xeon).", "The learned potential PET-OMat, screening and relaxations of candidate slabs, 3 runs (at most 112 atoms): from 22 s (1 face) to 3.2 min (13 faces) on 16 vCPUs, summing to 5.3 min.", "r²SCAN relaxation in a fixed cell, 4 runs (cell with vacuum, 6 steps): from 23 s (12 atoms, 64 k-points) to 81 s (30 atoms, 32 k-points) on 16 vCPUs (AMD EPYC), summing to 3.6 min.", "r²SCAN single point, 4 runs: from 26 s (12 atoms, 672 k-points) to 90 s (24 atoms, 84 k-points, cell with vacuum) on 16 vCPUs (AMD EPYC), summing to 3.3 min.", "r²SCAN single point, 4 runs: from 20 s (6 atoms, 1,152 k-points) to 2.1 min (6 atoms, 1,380 k-points) on 4 vCPUs (AMD EPYC), summing to 4.6 min.", "Together these used 3.6 vCPU-hours.", "These runs were for 4 cuts of its faces together."]}}